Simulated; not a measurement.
{"material": "In(101) on La-ended La₂SiO₅(010) (X1 oxyorthosilicate structure)", "family": "metal films on oxides and halides", "design": {"metal": "In(101)", "substrate": "La2SiO5(010):La"}, "interface": "In(101) on La-ended La₂SiO₅(010) (X1 oxyorthosilicate structure)", "metal_structure": "body-centred tetragonal", "model": "A clean film on a clean face, at 0 K. It is strained to a common cell with at least six of its atoms to a layer, and never to a smaller one or a multiple of that, even where the two lattices match, so it usually meets the face at many different sites. The work of adhesion is the work to part them, or twice the metal's surface energy if that is less. The contact angle follows from it by the Young–Dupré equation.", "method": "r²SCAN+rVV10 with PAW at 450 eV, in the DFT code. The learned potential PET-MAD searched for the face's reconstruction and the film's placing, and DFT relaxed the lowest that it found, with the ceramic's lower half held and the film's outer layers rigid. There is no dipole correction. Each material's crystal and surface energy, and an insulator's band edges, were calculated once beforehand, and aren't among this design's timed runs.", "check_against_measurements": {"summary": "The work of adhesion was compared with published wetting, mostly read at second hand (Harding 1970, Ogino 1973, Li 1992, Gladkikh 2015, and others). Nearly all is of liquid drops, whose works were divided by 0.78, the median ratio of the liquids' measured tensions to the calculated surface energies. On 46 pairs, changes were 0.73 J/m² off, against 0.84 for predicting none, but changes of substrate alone were no better than predicting none, and Fe, Co and Ni on silica came out about 1 J/m² too low. So the least change is supported only for a change of metal. A single contact angle, fitted to all pairs, does better, at 0.60. Pairs that reacted in the laboratory were left out, though some are allowed here, such as Ti on MgO. The angle was not scored, and the height and the barrier are unchecked. Three pairs that were found later, on Y₂O₃ and BaTiO₃, were missed by 0.4 to 0.6 J/m², and leave those figures nearly as they are. Only 16 of the listed crystals were compared, so the rest are unchecked, as are films of Sb, Bi and compounds.", "properties": {"work of adhesion": {"bar": "missed, with an error in a change of 0.73 J/m² where at most 0.45 was allowed, and 73% of signs right where 80% were needed", "least_change_taken_as_resolved": "0.8 J/m²"}}, "failed": {"a work of adhesion's change between two substrates": "an error in a change of 0.68 J/m², against a bar of 0.45 and 0.60 for predicting no change"}}, "known_limit": "The work to part is the strained film's, while the metal's surface energy is the unstrained one. The contact angle, the cap on the work of adhesion and any interface energy therefore mix the two, and may be biased where the strain changes the film's area by over 5%, as it does in this cell. The size of that bias wasn't calculated.", "warnings": ["This face's ending names its highest atoms, or an ionic crystal's highest cation, which needn't make up its whole outer plane."], "caution": "Some of these results are doubtful; see the notes after them.", "work_of_adhesion_J_per_m2": 0.67, "work_to_part_J_per_m2": 0.67, "work_to_part_before_sides_relax_J_per_m2": 1.01, "work_to_part_by_PET_MAD_J_per_m2": 0.48, "contact_angle_degrees": 73, "metal_surface_energy_J_per_m2": 0.52, "ceramic_surface_energy_mean_of_both_faces_J_per_m2": 1.41, "first_layer_above_highest_ceramic_atom_angstrom": 2.47, "first_layer_to_nearest_ceramic_atom": {"In–La": {"least_angstrom": 3.35, "mean_angstrom": 3.71}, "In–O": {"least_angstrom": 2.17, "mean_angstrom": 3.22}, "In–Si": {"least_angstrom": 4.5, "mean_angstrom": 5.71}}, "in_the_top_angstrom_of_a_cell_of_the_bare_face": "2 La and 4 O", "area_angstrom2": 123.8, "film_principal_strains": [0.0536, 0.0311], "angle_as_laid_between_film_shortest_in_plane_bond_and_face_shortest_repeat_degrees": 61.9, "k_mesh": [4, 2, 1], "electron_barrier_with_HSE06_edges_eV": 2.18, "ceramic_HSE06_gap_on_its_mesh_eV": 6.28, "barrier_range_over_the_middle_atoms_eV": 0.7, "barrier_definition": "The bulk's HSE06 conduction edge, lined up on the electrostatic potential at the slab's middle atoms, less the slab's r²SCAN+rVV10 Fermi level. The range is the span of those atoms' line-ups. That span is between single sites of a thin, relaxed slab, and isn't the mean's error. In 173 test designs the innermost atoms alone moved the mean by at most about 0.25 eV.", "bulk_HSE06_and_r2SCAN_edges_seconds_on_16_CPUs": 377, "crystals": ["La₂SiO₅ is indexed in P21/c, with a = 9.288 Å, b = 7.463 Å, c = 7.031 Å, β = 108.5°, as DFT relaxed it. It started from the Materials Project's entry mp-5152, which PET-MAD relaxed first."], "structure_relaxed_by_PET_MAD": {"cell_angstrom": [[7.031, 0.0, 0.0], [-1.126, 17.612, 0.0], [0.0, 0.0, 35.965]], "elements": ["La", "La", "O", "O", "O", "O", "La", "La", "O", "O", "O", "O", "La", "La", "O", "O", "O", "O", "La", "La", "Si", "Si", "O", "O", "O", "O", "O", "O", "O", "O", "Si", "Si", "La", "La", "O", "O", "O", "O", "La", "La", "O", "O", "O", "O", "La", "La", "O", "O", "O", "O", "La", "La", "Si", "Si", "O", "O", "O", "O", "O", "O", "O", "O", "Si", "Si", "La", "La", "O", "O", "O", "O", "La", "La", "O", "O", "O", "O", "La", "La", "O", "O", "O", "O", "La", "La", "Si", "Si", "O", "O", "O", "O", "O", "O", "O", "O", "Si", "Si", "La", "La", "O", "O", "O", "O", "La", "La", "O", "O", "O", "O", "La", "La", "O", "O", "O", "O", "La", "La", "Si", "Si", "O", "O", "O", "O", "O", "O", "O", "O", "Si", "Si", "In", "In", "In", "In", "In", "In", "In", "In", "In", "In", "In", "In", "In", "In", "In", "In", "In", "In", "In", "In", "In", "In", "In", "In", "In", "In", "In", "In", "In", "In", "In", "In", "In", "In", "In", "In", "In", "In", "In", "In", "In", "In", "In", "In", "In", "In", "In", "In"], "positions_angstrom": [[6.119, 13.532, 19.937], [3.252, 4.638, 19.82], [1.285, 14.316, 19.638], [5.418, 5.51, 19.564], [4.028, 12.352, 19.896], [1.249, 3.293, 19.68], [1.286, 16.52, 19.569], [5.37, 7.714, 19.576], [0.036, 9.294, 18.754], [4.144, 0.477, 18.722], [3.056, 7.191, 19.866], [-1.031, 16.066, 19.838], [4.843, 16.455, 17.829], [1.886, 7.653, 17.855], [0.312, 12.007, 18.234], [4.454, 3.184, 18.177], [5.074, 14.12, 17.952], [2.117, 5.329, 17.892], [2.707, 13.099, 18.199], [-0.186, 4.257, 18.186], [0.31, 10.469, 17.686], [4.404, 1.645, 17.643], [2.65, 15.589, 17.515], [-0.283, 6.808, 17.477], [0.266, 16.58, 17.274], [4.34, 7.774, 17.285], [1.742, 10.094, 16.953], [5.816, 1.258, 16.885], [6.228, 10.5, 16.453], [3.272, 1.693, 16.435], [1.448, 15.788, 16.414], [5.523, 6.991, 16.408], [5.998, 12.968, 16.128], [3.051, 4.164, 16.092], [3.743, 12.149, 16.08], [0.794, 3.339, 16.056], [1.082, 14.255, 15.998], [5.157, 5.461, 15.981], [3.957, 9.777, 15.755], [1.013, 0.972, 15.754], [5.186, 16.771, 15.145], [2.22, 7.979, 15.152], [1.767, 16.706, 15.131], [5.81, 7.922, 15.122], [0.414, 9.779, 14.342], [4.507, 0.965, 14.331], [4.811, 14.245, 14.289], [1.859, 5.447, 14.285], [0.261, 12.142, 14.214], [4.345, 3.332, 14.198], [2.487, 13.112, 14.267], [6.568, 4.31, 14.264], [4.994, 15.811, 13.856], [2.039, 7.016, 13.86], [2.632, 10.601, 13.779], [6.712, 1.792, 13.775], [5.099, 9.992, 13.528], [2.146, 1.18, 13.527], [3.75, 16.381, 12.965], [0.793, 7.58, 12.968], [-0.796, 15.788, 12.786], [3.281, 6.991, 12.791], [3.848, 10.58, 12.667], [0.895, 1.774, 12.667], [-0.699, 13.325, 12.341], [3.38, 4.519, 12.341], [1.567, 14.212, 12.32], [5.646, 5.406, 12.32], [4.031, 12.16, 12.268], [1.079, 3.354, 12.268], [1.403, 16.638, 12.122], [5.482, 7.832, 12.122], [-0.038, 9.695, 11.376], [4.041, 0.889, 11.376], [3.566, 9.663, 11.379], [0.614, 0.857, 11.379], [4.924, 16.457, 10.564], [1.971, 7.651, 10.564], [0.673, 12.131, 10.448], [4.752, 3.325, 10.448], [5.1, 14.088, 10.501], [2.148, 5.282, 10.501], [2.81, 13.415, 10.467], [-0.143, 4.609, 10.467], [0.323, 10.572, 10.079], [4.402, 1.766, 10.079], [2.702, 15.889, 9.864], [-0.251, 7.083, 9.864], [0.261, 16.396, 10.015], [4.339, 7.59, 10.015], [1.501, 9.789, 9.232], [5.58, 0.983, 9.232], [6.16, 10.721, 8.947], [3.207, 1.915, 8.947], [1.354, 15.91, 8.93], [5.432, 7.104, 8.93], [6.147, 13.187, 8.369], [3.194, 4.381, 8.369], [3.709, 12.384, 8.479], [0.756, 3.578, 8.479], [1.309, 14.39, 8.367], [5.388, 5.584, 8.367], [3.894, 10.088, 8.968], [0.941, 1.282, 8.968], [5.524, 15.648, 8.183], [2.572, 6.842, 8.183], [1.241, 17.03, 7.728], [5.32, 8.224, 7.728], [0.509, 9.664, 6.802], [4.588, 0.858, 6.802], [5.055, 13.892, 6.354], [2.102, 5.086, 6.354], [0.898, 11.998, 6.811], [4.977, 3.192, 6.811], [2.644, 13.29, 6.644], [6.723, 4.484, 6.644], [5.242, 15.512, 6.583], [2.289, 6.706, 6.583], [3.21, 9.609, 6.786], [0.258, 0.803, 6.786], [5.569, 9.374, 5.5], [2.617, 0.568, 5.5], [3.898, 16.265, 6.141], [0.946, 7.459, 6.141], [-0.388, 16.039, 5.8], [3.69, 7.233, 5.8], [4.414, 8.622, 6.276], [0.335, 17.428, 6.276], [7.984, 2.353, 21.595], [12.408, 3.459, 22.661], [9.414, 4.807, 23.066], [6.465, 6.404, 22.63], [9.357, 7.699, 21.894], [11.816, 9.392, 22.713], [10.136, 11.979, 21.803], [7.697, 10.163, 22.23], [8.191, 15.726, 23.018], [11.189, 14.572, 23.042], [9.548, 18.555, 22.487], [5.439, 17.084, 21.81], [6.167, 1.972, 25.142], [9.463, 2.154, 25.09], [7.561, 5.114, 25.272], [11.43, 4.947, 25.273], [6.054, 8.016, 25.219], [9.736, 7.825, 25.079], [7.896, 10.655, 25.203], [11.157, 11.027, 25.121], [6.05, 13.573, 25.16], [9.192, 13.622, 25.175], [6.507, 16.862, 25.168], [10.289, 16.844, 25.13], [8.517, 0.821, 27.766], [12.033, 0.821, 27.766], [10.088, 3.757, 27.766], [6.572, 3.757, 27.766], [8.142, 6.692, 27.766], [11.658, 6.692, 27.766], [9.712, 9.627, 27.766], [6.196, 9.627, 27.766], [7.767, 12.563, 27.766], [11.282, 12.563, 27.766], [9.337, 15.498, 27.766], [5.821, 15.498, 27.766], [8.215, 2.873, 30.465], [11.731, 2.873, 30.465], [9.786, 5.809, 30.465], [6.27, 5.809, 30.465], [7.84, 8.744, 30.465], [11.356, 8.744, 30.465], [9.41, 11.679, 30.465], [5.894, 11.679, 30.465], [7.465, 14.615, 30.465], [10.98, 14.615, 30.465], [9.035, 17.55, 30.465], [5.519, 17.55, 30.465]]}, "structure_relaxed_by_DFT": {"cell_angstrom": [[7.031, 0.0, 0.0], [-1.126, 17.612, 0.0], [0.0, 0.0, 35.965]], "elements": ["La", "La", "O", "O", "O", "O", "La", "La", "O", "O", "O", "O", "La", "La", "O", "O", "O", "O", "La", "La", "Si", "Si", "O", "O", "O", "O", "O", "O", "O", "O", "Si", "Si", "La", "La", "O", "O", "O", "O", "La", "La", "O", "O", "O", "O", "La", "La", "O", "O", "O", "O", "La", "La", "Si", "Si", "O", "O", "O", "O", "O", "O", "O", "O", "Si", "Si", "La", "La", "O", "O", "O", "O", "La", "La", "O", "O", "O", "O", "La", "La", "O", "O", "O", "O", "La", "La", "Si", "Si", "O", "O", "O", "O", "O", "O", "O", "O", "Si", "Si", "La", "La", "O", "O", "O", "O", "La", "La", "O", "O", "O", "O", "La", "La", "O", "O", "O", "O", "La", "La", "Si", "Si", "O", "O", "O", "O", "O", "O", "O", "O", "Si", "Si", "In", "In", "In", "In", "In", "In", "In", "In", "In", "In", "In", "In", "In", "In", "In", "In", "In", "In", "In", "In", "In", "In", "In", "In", "In", "In", "In", "In", "In", "In", "In", "In", "In", "In", "In", "In", "In", "In", "In", "In", "In", "In", "In", "In", "In", "In", "In", "In"], "positions_angstrom": [[6.149, 13.542, 19.912], [3.263, 4.661, 19.78], [1.319, 14.321, 19.606], [5.438, 5.522, 19.548], [4.085, 12.298, 19.813], [1.253, 3.3, 19.629], [1.314, 16.524, 19.562], [5.375, 7.721, 19.543], [0.076, 9.299, 18.74], [4.185, 0.484, 18.716], [3.055, 7.202, 19.804], [-1.005, 16.098, 19.805], [4.853, 16.46, 17.818], [1.877, 7.655, 17.823], [0.345, 12.014, 18.195], [4.479, 3.194, 18.138], [5.086, 14.133, 17.93], [2.108, 5.334, 17.852], [2.729, 13.097, 18.177], [-0.176, 4.27, 18.156], [0.33, 10.469, 17.661], [4.426, 1.643, 17.625], [2.673, 15.589, 17.456], [-0.287, 6.808, 17.426], [0.284, 16.605, 17.24], [4.342, 7.799, 17.234], [1.75, 10.09, 16.903], [5.829, 1.253, 16.846], [6.229, 10.492, 16.444], [3.279, 1.677, 16.425], [1.458, 15.798, 16.375], [5.52, 7.0, 16.36], [6.009, 12.964, 16.129], [3.057, 4.148, 16.086], [3.748, 12.147, 16.061], [0.798, 3.329, 16.033], [1.077, 14.26, 15.97], [5.147, 5.464, 15.945], [3.959, 9.776, 15.737], [1.017, 0.96, 15.731], [5.169, 16.768, 15.134], [2.198, 7.978, 15.139], [1.757, 16.703, 15.071], [5.804, 7.919, 15.061], [0.422, 9.775, 14.344], [4.514, 0.955, 14.337], [4.808, 14.234, 14.275], [1.852, 5.436, 14.27], [0.258, 12.148, 14.194], [4.34, 3.333, 14.175], [2.493, 13.112, 14.264], [6.571, 4.304, 14.257], [4.992, 15.802, 13.845], [2.034, 7.008, 13.848], [2.63, 10.602, 13.771], [6.709, 1.792, 13.768], [5.101, 9.986, 13.517], [2.148, 1.172, 13.515], [3.756, 16.371, 12.934], [0.797, 7.573, 12.936], [-0.791, 15.784, 12.777], [3.285, 6.987, 12.782], [3.848, 10.58, 12.667], [0.895, 1.774, 12.667], [-0.699, 13.325, 12.341], [3.38, 4.519, 12.341], [1.567, 14.212, 12.32], [5.646, 5.406, 12.32], [4.031, 12.16, 12.268], [1.079, 3.354, 12.268], [1.403, 16.638, 12.122], [5.482, 7.832, 12.122], [-0.038, 9.695, 11.376], [4.041, 0.889, 11.376], [3.566, 9.663, 11.379], [0.614, 0.857, 11.379], [4.924, 16.457, 10.564], [1.971, 7.651, 10.564], [0.673, 12.131, 10.448], [4.752, 3.325, 10.448], [5.1, 14.088, 10.501], [2.148, 5.282, 10.501], [2.81, 13.415, 10.467], [-0.143, 4.609, 10.467], [0.323, 10.572, 10.079], [4.402, 1.766, 10.079], [2.702, 15.889, 9.864], [-0.251, 7.083, 9.864], [0.261, 16.396, 10.015], [4.339, 7.59, 10.015], [1.501, 9.789, 9.232], [5.58, 0.983, 9.232], [6.16, 10.721, 8.947], [3.207, 1.915, 8.947], [1.354, 15.91, 8.93], [5.432, 7.104, 8.93], [6.147, 13.187, 8.369], [3.194, 4.381, 8.369], [3.709, 12.384, 8.479], [0.756, 3.578, 8.479], [1.309, 14.39, 8.367], [5.388, 5.584, 8.367], [3.894, 10.088, 8.968], [0.941, 1.282, 8.968], [5.524, 15.648, 8.183], [2.572, 6.842, 8.183], [1.241, 17.03, 7.728], [5.32, 8.224, 7.728], [0.509, 9.664, 6.802], [4.588, 0.858, 6.802], [5.055, 13.892, 6.354], [2.102, 5.086, 6.354], [0.898, 11.998, 6.811], [4.977, 3.192, 6.811], [2.644, 13.29, 6.644], [6.723, 4.484, 6.644], [5.242, 15.512, 6.583], [2.289, 6.706, 6.583], [3.21, 9.609, 6.786], [0.258, 0.803, 6.786], [5.569, 9.374, 5.5], [2.617, 0.568, 5.5], [3.898, 16.265, 6.141], [0.946, 7.459, 6.141], [-0.388, 16.039, 5.8], [3.69, 7.233, 5.8], [4.414, 8.622, 6.276], [0.335, 17.428, 6.276], [7.988, 2.357, 21.559], [12.389, 3.521, 22.633], [9.453, 4.758, 23.026], [6.506, 6.393, 22.59], [9.356, 7.666, 21.876], [11.84, 9.285, 22.715], [10.271, 11.898, 21.77], [7.729, 10.21, 22.139], [8.139, 15.582, 23.01], [11.179, 14.581, 22.947], [9.571, 18.513, 22.471], [5.463, 17.1, 21.815], [6.004, 1.908, 25.052], [9.301, 2.119, 24.994], [7.582, 5.082, 25.217], [11.433, 4.954, 25.251], [6.216, 8.002, 25.177], [9.821, 7.804, 25.03], [7.957, 10.654, 25.118], [11.224, 10.996, 25.064], [6.17, 13.564, 25.01], [9.336, 13.556, 25.159], [6.474, 16.882, 25.092], [10.222, 16.802, 25.078], [8.492, 0.857, 27.708], [12.008, 0.857, 27.708], [10.063, 3.792, 27.708], [6.547, 3.792, 27.708], [8.117, 6.727, 27.708], [11.633, 6.727, 27.708], [9.687, 9.663, 27.708], [6.172, 9.663, 27.708], [7.742, 12.598, 27.708], [11.257, 12.598, 27.708], [9.312, 15.533, 27.708], [5.796, 15.533, 27.708], [8.19, 2.909, 30.407], [11.706, 2.909, 30.407], [9.761, 5.844, 30.407], [6.245, 5.844, 30.407], [7.815, 8.779, 30.407], [11.331, 8.779, 30.407], [9.385, 11.715, 30.407], [5.87, 11.715, 30.407], [7.44, 14.65, 30.407], [10.955, 14.65, 30.407], [9.01, 17.585, 30.407], [5.494, 17.585, 30.407]]}, "notes_on_the_results": {"warnings": ["The first layer's atoms have moved sideways against one another by 1.0 Å in rms, so that layer has turned or rearranged under the rest of the film, and the results are for that structure. In PET-MAD this placing takes 0.48 J/m² to part, against a median of 0.44 for all 16."]}, "run_times": ["search of a film's placings with PET-MAD (176 atoms): 229 s on 16 vCPUs (AMD EPYC).", "r²SCAN+rVV10 relaxation of a slab, 5 runs (48 to 176 atoms): 58 to 900 s each on 16 vCPUs (AMD EPYC).", "r²SCAN+rVV10 levels of a slab (176 atoms): 197 s on 16 vCPUs (AMD EPYC)."]}